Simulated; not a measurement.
{"formula": "RbKCu2F8", "space_group": "I-4", "property": "electric field gradients and quadrupole couplings", "method": {"name": "r²SCAN", "program": "dft", "known_error": "In our tests on 74 crystals, 83 quadrupole couplings of various elements lay typically 10% from the measured ones, and within 25% four times in five, though small ones can be far off."}, "notes": ["The gradients are for atoms at rest. Vzz is the tensor's principal value of largest size. A coupling is the size of eQVzz/h, for the isotope's tabulated quadrupole moment Q (Stone, IAEA, INDC(NDS)-0833, 2021). A site's number counts its element's sites in the structure's order.", "The remaining notes are on the crystal's structure and ground state.", "In our tests on oxides and fluorides of Cu or Ag that is beyond divalent, the gap in r²SCAN was typically 45 to 65% narrower than HSE06's, which may itself be too wide."], "structure": {"cell": {"a": 5.909, "c": 10.211}, "sites": [["Rb", "2a", 0, 0, 0], ["K", "2c", 0, 0.5, 0.25], ["Cu", "2b", 0, 0, 0.5], ["Cu", "2d", 0, 0.5, 0.75], ["F", "8g", 0.0336, 0.2941, 0.4921], ["F", "8g", 0.0967, 0.7808, 0.7553]], "relaxed_in": "r²SCAN", "starting_structure": "a calculated one from the Alexandria database"}, "values": {"sites": {"Rb": {"Vzz_1e21_V_per_m2": -1.6, "asymmetry": 0.0, "isotope": "87Rb", "quadrupole_coupling_size_MHz": 5.18, "highest_NQR_line_MHz": 2.59}, "K": {"Vzz_1e21_V_per_m2": -0.42, "asymmetry": 0.0, "isotope": "39K", "quadrupole_coupling_size_MHz": 0.615, "highest_NQR_line_MHz": 0.307}, "Cu1": {"Vzz_1e21_V_per_m2": -21.7, "asymmetry": 0.0, "Vzz_axis": "along c", "isotope": "63Cu", "quadrupole_coupling_size_MHz": 115, "highest_NQR_line_MHz": 57.7}, "Cu2": {"Vzz_1e21_V_per_m2": -23.0, "asymmetry": 0.0, "Vzz_axis": "along c", "isotope": "63Cu", "quadrupole_coupling_size_MHz": 122, "highest_NQR_line_MHz": 61.2}, "F1": {"Vzz_1e21_V_per_m2": 20.3, "asymmetry": 0.12}, "F2": {"Vzz_1e21_V_per_m2": 20.9, "asymmetry": 0.1}}}, "ground_state": {"method": "r²SCAN", "program": "dft", "energy_above_hull_meV_per_atom": 64, "magnetic_order": "none"}, "notes_on_the_results": {"notes": ["By Löwdin's projections, Cu1's d orbitals hold 8.96 electrons, and dxy + dx²−y² − (dxz + dyz)/2 − dz² is −0.89, with z along the axis of Vzz; Cu2's d orbitals hold 8.95 electrons, and dxy + dx²−y² − (dxz + dyz)/2 − dz² is −0.91, with z along the axis of Vzz. These counts move charge from anions to cations, so they compare only between sites with like neighbours, and to about 0.03 electron. A positive imbalance makes Vzz more positive, but uneven p orbitals, which aren't counted, often outweigh it."]}, "run_times": {"this_property": ["r²SCAN single point with electric field gradients (12 atoms, 245 k-points): 17 s on 4 vCPUs (Intel Xeon).", "r²SCAN single point (12 atoms, 245 k-points): 36 s on 4 vCPUs (Intel Xeon).", "Together these used 3.5 vCPU-minutes."]}}